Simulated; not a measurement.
{"formula": "Li2Mn(SO4)2", "space_group": "P2_1/c", "property": "phonon spectrum", "method": {"name": "harmonic phonons by finite displacements in r²SCAN+U", "program": "The DFT code for the forces and phonopy 4.13 for the interpolation, with our own scripts for the force constants and sums", "known_error": "In our tests of r²SCAN on magnetic insulators, mostly with a U, the highest optical frequency at Γ, without any longitudinal shift, was typically 1% from the measured one and at worst 35% (17 crystals), and the entropy, which lacks the spins' part, up to 22% too low (4)."}, "notes": ["The force constants are from frozen waves at 8 distinct wavevectors, on a superlattice that is at least 9 Å across.", "The LO–TO splitting is from Born charges and ε∞ found by perturbation theory with PBEsol+U, on the crystal as relaxed in PBEsol+U, with a U of 3.9 eV on Mn, so the longitudinal modes and the highest frequency are less sure than the rest.", "On a superlattice under 10 Å across the displacements may be off by 5% or more, since it has few of the long waves on which they rest.", "The sums over the modes are given whether or not the crystal survives to each temperature, and leave out anharmonicity, thermal expansion and the spins' part.", "An instability between the calculated wavevectors could be missed, as could a weak one to a uniform strain.", "The Debye temperature is that of a Debye spectrum with the same mean frequency, and can lie far from the usual one, which rests on the sound waves.", "The dispersion's lines are in the reciprocal axes of the conventional cell, and run from Γ up to the wave that doubles the primitive cell. A point with * is interpolated, which is least sure for the lowest branches, and can make a real mode imaginary. At ζ = 0 the longitudinal modes have their shift for that direction. On a superlattice under 10 Å across, a low mode with * can be off by half or more, as one was in our test of HfVGe.", "Wavevectors q are in the reciprocal axes of the conventional cell.", "The remaining notes are on the crystal's structure and ground state.", "In our tests on oxides of divalent Mn or Ni, the gap in r²SCAN with a U was mostly too narrow, by up to 1.8 eV.", "r²SCAN+U can choose the wrong magnetic order, or give one to a crystal that really has none."], "structure": {"cell": {"a": 4.991, "b": 8.321, "c": 8.852, "beta": 121.07}, "sites": [["Li", "4e", 0.0181, 0.1305, 0.6047], ["Mn", "2a", 0, 0, 0], ["S", "4e", 0.3315, 0.6976, 0.2984], ["O", "4e", 0.1768, 0.5857, 0.1494], ["O", "4e", 0.1914, 0.6392, 0.7456], ["O", "4e", 0.2886, 0.6467, 0.4449], ["O", "4e", 0.3295, 0.2037, 0.1372]], "relaxed_in": "r²SCAN+U (U = 1.7 eV on Mn)", "starting_structure": "a calculated one from the Materials Project"}, "values": {"has_imaginary_modes": false, "highest_frequency_cm-1": 1233, "optical_frequencies_at_gamma_cm-1": [64, 95, 112, 115, 119, 119, 125, 127, 140, 141, 144, 149, 150, 159, 173, 173, 176, 185, 198, 199, 203, 209, 212, 222, 252, 262, 271, 308, 314, 320, 337, 360, 360, 364, 376, 402, 408, 446, 446, 454, 457, 460, 461, 469, 485, 487, 505, 602, 605, 608, 609, 624, 626, 630, 632, 643, 644, 649, 658, 1005, 1009, 1010, 1010, 1075, 1083, 1086, 1095, 1097, 1101, 1106, 1164, 1165, 1178, 1184, 1230], "frequencies_at_zone_boundary_cm-1": {"q = (1/2, 0, 0)": [45, 62, 98, 102, 110, 114, 117, 122, 123, 133, 136, 143, 156, 157, 157, 165, 166, 168, 174, 176, 190, 200, 209, 212, 212, 220, 227, 228, 254, 257, 313, 330, 331, 359, 362, 370, 381, 382, 414, 423, 424, 450, 457, 457, 464, 468, 478, 481, 481, 482, 603, 607, 608, 616, 620, 626, 632, 634, 637, 644, 649, 661, 1006, 1007, 1007, 1008, 1071, 1083, 1100, 1100, 1128, 1136, 1154, 1164, 1176, 1178, 1208, 1219], "q = (0, 1/2, 0)": [53, 53, 71, 71, 102, 102, 105, 105, 131, 131, 133, 133, 144, 144, 154, 154, 162, 162, 172, 172, 179, 179, 200, 200, 216, 216, 236, 236, 281, 281, 310, 310, 330, 330, 362, 362, 367, 367, 421, 421, 447, 447, 462, 462, 464, 464, 473, 473, 497, 497, 603, 603, 609, 609, 629, 629, 639, 639, 643, 643, 653, 653, 1008, 1008, 1010, 1010, 1081, 1081, 1090, 1090, 1104, 1104, 1158, 1158, 1187, 1187, 1216, 1216], "q = (0, 0, 1/2)": [55, 55, 78, 78, 94, 94, 114, 114, 119, 119, 130, 130, 143, 143, 146, 146, 154, 154, 173, 173, 185, 185, 197, 197, 220, 220, 244, 244, 275, 275, 311, 311, 335, 335, 364, 364, 391, 391, 404, 404, 450, 450, 457, 457, 462, 462, 476, 476, 496, 496, 604, 604, 607, 607, 625, 625, 638, 638, 648, 648, 653, 653, 1007, 1007, 1010, 1010, 1086, 1086, 1093, 1093, 1100, 1100, 1142, 1142, 1182, 1182, 1233, 1233], "q = (0, 1/2, 1/2)": [56, 56, 68, 68, 95, 95, 117, 117, 123, 123, 138, 138, 144, 144, 154, 154, 158, 158, 168, 168, 185, 185, 197, 197, 217, 217, 238, 238, 270, 270, 313, 313, 332, 332, 365, 365, 373, 373, 412, 412, 451, 451, 464, 464, 466, 466, 482, 482, 484, 484, 605, 605, 607, 607, 626, 626, 638, 638, 650, 650, 653, 653, 1008, 1008, 1010, 1010, 1091, 1091, 1094, 1094, 1100, 1100, 1142, 1142, 1188, 1188, 1223, 1223], "q = (1/2, 1/2, 0)": [76, 76, 88, 88, 101, 101, 116, 116, 123, 123, 138, 138, 156, 156, 164, 164, 165, 165, 188, 188, 203, 203, 208, 208, 218, 218, 222, 222, 257, 257, 317, 317, 355, 355, 365, 365, 385, 385, 400, 400, 437, 437, 453, 453, 466, 466, 482, 482, 489, 489, 605, 605, 611, 611, 625, 625, 630, 630, 644, 644, 655, 655, 1006, 1006, 1007, 1007, 1084, 1084, 1093, 1093, 1126, 1126, 1154, 1154, 1192, 1192, 1207, 1207], "q = (1/2, 0, 1/2)": [80, 80, 97, 97, 103, 103, 121, 121, 134, 134, 146, 146, 154, 154, 165, 165, 170, 170, 176, 176, 199, 199, 205, 205, 214, 214, 221, 221, 261, 261, 315, 315, 340, 340, 373, 373, 384, 384, 397, 397, 452, 452, 457, 457, 461, 461, 475, 475, 486, 486, 605, 605, 612, 612, 627, 627, 629, 629, 642, 642, 656, 656, 1005, 1005, 1008, 1008, 1087, 1087, 1096, 1096, 1134, 1134, 1155, 1155, 1185, 1185, 1208, 1208], "q = (1/2, 1/2, 1/2)": [85, 85, 92, 92, 104, 104, 117, 117, 130, 130, 146, 146, 154, 154, 164, 164, 171, 171, 173, 173, 192, 192, 212, 212, 218, 218, 228, 228, 262, 262, 320, 320, 334, 334, 375, 375, 382, 382, 396, 396, 438, 438, 456, 456, 463, 463, 482, 482, 488, 488, 608, 608, 609, 609, 625, 625, 630, 630, 650, 650, 650, 650, 1005, 1005, 1008, 1008, 1082, 1082, 1099, 1099, 1132, 1132, 1153, 1153, 1196, 1196, 1200, 1200]}, "dispersion_cm-1": {"(ζ, 0, 0)": {"ζ = 0": [0, 0, 0, 64, 96, 112, 118, 119, 119, 125, 127, 140, 141, 144, 149, 150, 159, 173, 173, 181, 185, 198, 203, 209, 212, 212, 227, 252, 267, 271, 308, 314, 320, 360, 360, 364, 376, 401, 402, 423, 446, 446, 454, 457, 460, 461, 469, 485, 487, 506, 602, 608, 609, 610, 624, 626, 631, 632, 644, 644, 649, 658, 1005, 1009, 1010, 1010, 1075, 1083, 1086, 1095, 1101, 1106, 1153, 1165, 1178, 1184, 1218, 1230], "ζ = 1/4*": [45, 62, 93, 98, 99, 108, 115, 117, 120, 125, 135, 144, 145, 153, 155, 158, 163, 166, 166, 176, 184, 188, 204, 210, 215, 221, 228, 235, 256, 257, 315, 322, 328, 360, 364, 367, 387, 392, 399, 417, 440, 454, 456, 457, 460, 463, 470, 474, 487, 495, 604, 605, 609, 611, 622, 626, 634, 635, 639, 647, 647, 661, 1005, 1008, 1008, 1010, 1071, 1092, 1094, 1104, 1111, 1119, 1153, 1161, 1177, 1179, 1218, 1219], "ζ = 1/2": [45, 62, 98, 102, 110, 114, 117, 122, 123, 133, 136, 143, 156, 157, 157, 165, 166, 168, 174, 176, 190, 200, 209, 212, 212, 220, 227, 228, 254, 257, 313, 330, 331, 359, 362, 370, 381, 382, 414, 423, 424, 450, 457, 457, 464, 468, 478, 481, 481, 482, 603, 607, 608, 616, 620, 626, 632, 634, 637, 644, 649, 661, 1006, 1007, 1007, 1008, 1071, 1083, 1100, 1100, 1128, 1136, 1154, 1164, 1176, 1178, 1208, 1219]}, "(0, ζ, 0)": {"ζ = 0": [0, 0, 0, 66, 95, 112, 115, 119, 119, 125, 127, 141, 144, 145, 149, 150, 164, 173, 176, 178, 185, 198, 199, 208, 209, 212, 222, 252, 262, 296, 308, 314, 320, 337, 360, 360, 364, 377, 408, 436, 446, 446, 456, 457, 460, 461, 469, 485, 496, 505, 602, 605, 608, 611, 626, 630, 632, 639, 643, 644, 649, 658, 1008, 1009, 1010, 1010, 1075, 1083, 1086, 1097, 1101, 1106, 1153, 1164, 1178, 1184, 1205, 1230], "ζ = 1/4*": [29, 38, 53, 65, 100, 105, 110, 111, 121, 130, 131, 141, 144, 147, 150, 154, 162, 165, 170, 179, 183, 189, 196, 209, 209, 221, 222, 247, 270, 291, 309, 312, 323, 335, 360, 362, 364, 373, 412, 431, 447, 447, 459, 459, 462, 464, 468, 482, 495, 502, 603, 604, 608, 611, 628, 629, 636, 639, 643, 644, 650, 656, 1008, 1009, 1010, 1010, 1077, 1083, 1087, 1094, 1103, 1105, 1154, 1162, 1182, 1186, 1208, 1226], "ζ = 1/2": [53, 53, 71, 71, 102, 102, 105, 105, 131, 131, 133, 133, 144, 144, 154, 154, 162, 162, 172, 172, 179, 179, 200, 200, 216, 216, 236, 236, 281, 281, 310, 310, 330, 330, 362, 362, 367, 367, 421, 421, 447, 447, 462, 462, 464, 464, 473, 473, 497, 497, 603, 603, 609, 609, 629, 629, 639, 639, 643, 643, 653, 653, 1008, 1008, 1010, 1010, 1081, 1081, 1090, 1090, 1104, 1104, 1158, 1158, 1187, 1187, 1216, 1216]}, "(0, 0, ζ)": {"ζ = 0": [0, 0, 0, 64, 96, 112, 117, 119, 119, 125, 127, 140, 141, 144, 149, 150, 159, 173, 173, 176, 185, 198, 203, 209, 210, 212, 223, 252, 271, 282, 308, 314, 320, 341, 360, 364, 376, 392, 401, 422, 446, 446, 454, 457, 460, 467, 469, 485, 487, 505, 602, 605, 608, 609, 624, 626, 632, 643, 644, 646, 649, 658, 1005, 1009, 1010, 1010, 1075, 1086, 1094, 1095, 1101, 1106, 1127, 1165, 1178, 1184, 1228, 1230], "ζ = 1/4*": [31, 41, 53, 63, 95, 109, 113, 115, 120, 126, 134, 136, 138, 145, 145, 154, 155, 160, 167, 178, 187, 191, 199, 200, 217, 218, 229, 251, 271, 280, 310, 312, 327, 340, 361, 365, 381, 392, 401, 415, 448, 449, 455, 459, 459, 465, 471, 482, 490, 502, 603, 605, 606, 608, 624, 626, 635, 640, 647, 648, 649, 656, 1006, 1009, 1010, 1010, 1079, 1088, 1093, 1096, 1099, 1104, 1131, 1157, 1179, 1184, 1230, 1232], "ζ = 1/2": [55, 55, 78, 78, 94, 94, 114, 114, 119, 119, 130, 130, 143, 143, 146, 146, 154, 154, 173, 173, 185, 185, 197, 197, 220, 220, 244, 244, 275, 275, 311, 311, 335, 335, 364, 364, 391, 391, 404, 404, 450, 450, 457, 457, 462, 462, 476, 476, 496, 496, 604, 604, 607, 607, 625, 625, 638, 638, 648, 648, 653, 653, 1007, 1007, 1010, 1010, 1086, 1086, 1093, 1093, 1100, 1100, 1142, 1142, 1182, 1182, 1233, 1233]}}, "density_of_states": {"bin_width_cm-1": 100, "percent_of_modes": [6, 23, 10, 11, 15, 0, 15, 0, 0, 0, 10, 8, 3]}, "mean_frequency_cm-1": 491, "mean_frequency_by_element_cm-1": {"Li": 373, "Mn": 181, "S": 692, "O": 510}, "debye_temperature_of_the_mean_frequency_K": 943, "widest_gap_cm-1": 342, "branch_groups": [{"branches": 30, "range_cm-1": [0, 296], "kinetic_energy_percent": {"O": 64, "Mn": 19, "S": 13}}, {"branches": 20, "range_cm-1": [308, 508], "kinetic_energy_percent": {"Li": 52, "O": 46}}, {"branches": 12, "range_cm-1": [601, 662], "kinetic_energy_percent": {"O": 75, "S": 21}}, {"branches": 4, "range_cm-1": [1004, 1011], "kinetic_energy_percent": {"O": 98}}, {"branches": 8, "range_cm-1": [1071, 1165], "kinetic_energy_percent": {"O": 56, "S": 44}}, {"branches": 4, "range_cm-1": [1176, 1233], "kinetic_energy_percent": {"O": 57, "S": 43}}], "zero_point_energy_meV_per_atom": 91.4, "vibrational_free_energy_meV_per_atom": {"50 K": 91, "100 K": 90, "200 K": 82, "298 K": 67, "600 K": -9, "1000 K": -160}, "vibrational_entropy_J_per_K_mol_atoms": {"50 K": 1.2, "100 K": 4.5, "200 K": 11.2, "298 K": 17.0, "600 K": 30.4, "1000 K": 41.9}, "isochoric_heat_capacity_J_per_K_mol_atoms": {"50 K": 2.7, "100 K": 7.0, "200 K": 12.7, "298 K": 16.3, "600 K": 21.5, "1000 K": 23.5}, "isochoric_specific_heat_at_298_K_J_per_g_K": 0.813, "mean_on_site_force_constant_N_per_m": {"Li": 62, "Mn": 134, "S": 1263, "O": 368}, "rms_displacement_along_one_axis_at_298_K_Å": {"Li": 0.127, "Mn": 0.096, "S": 0.087, "O": 0.115}, "rms_displacement_along_one_axis_at_0_K_Å": {"Li": 0.087, "Mn": 0.047, "S": 0.043, "O": 0.064}, "rms_displacement_by_axis_at_298_K_Å": {"Li": {"a": 0.133, "b": 0.115, "c": 0.124}, "Mn": {"a": 0.098, "b": 0.087, "c": 0.099}, "S": {"a": 0.084, "b": 0.084, "c": 0.09}, "O": {"a": 0.117, "b": 0.11, "c": 0.117}}}, "measured": ["Measured: highest zone-centre phonon 1171 cm⁻¹ (powder, 295 K, infrared absorption in KBr disc)."], "ground_state": {"method": "r²SCAN+U", "program": "dft", "energy_above_hull_meV_per_atom": 0, "magnetic_order": "antiferromagnetic"}, "notes_on_the_results": {"notes": ["The optical frequencies at Γ are without the shift of the longitudinal modes, which takes none above the highest.", "The zone's boundary is listed only where a wave doubles the cell. The softest mode there has 58% of its kinetic energy on O, 23% on S and 13% on Mn, and moves the atoms mostly along c. O moves furthest.", "The forces are those of its calculated antiferromagnetic order at 0 K."]}, "run_times": {"this_property": ["r²SCAN+U single point, 186 runs (spin-polarised): from 10 s (26 atoms, 32 k-points) to 38 s (52 atoms, 16 k-points) on 16 vCPUs (AMD EPYC), summing to 76 min.", "PBEsol+U single point, 2 runs (26 atoms, spin-polarised): 9 s (36 k-points) and 18 s (144 k-points) on 16 vCPUs (AMD EPYC).", "PBEsol+U relaxation (26 atoms, 36 k-points, spin-polarised, 6 steps): 17 s on 16 vCPUs (AMD EPYC).", "PBEsol+U single point with band energies, 3 runs (26 atoms, 144 k-points, spin-polarised): from 20 s (bands at 17 k-points) to 44 s (bands at 130 k-points) on 16 vCPUs (AMD EPYC), summing to 98 s.", "PBEsol+U DFPT permittivity and Born charges with their ground state (26 atoms, 36 k-points, further k-points of its own for the field's response, spin-polarised): 42 s on 16 vCPUs (AMD EPYC).", "phonopy, phonon spectrum and thermal properties from given force constants (26 atoms): 6 s on 4 vCPUs (AMD EPYC).", "phonopy, phonon density of states from given force constants (26 atoms): 3 s on 4 vCPUs (AMD EPYC).", "phonopy, phonon dispersion from given force constants (26 atoms): 2 s on 4 vCPUs (AMD EPYC).", "Together these used 21 vCPU-hours."]}}